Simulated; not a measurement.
{"formula": "K2UTeO7", "space_group": "P2_1/c", "property": "spin–orbit splittings at the band edges", "method": {"name": "r²SCAN with spin–orbit coupling", "program": "dft", "known_error": "In our tests on 11 semiconductors with no atom heavier than tellurium, r²SCAN's split-off energies were typically 5% under the measured ones (in Carrier and Wei, arXiv:cond-mat/0403409), while its gaps are usually too narrow, and its spin splittings have had only one test against measurement (Sakano et al., arXiv:1205.3005)."}, "notes": ["The bands, and so the gap, were made self-consistent with spin–orbit coupling, with no atom moved.", "The crystal has an inversion, which with time reversal keeps every level twofold, so no band's spins are split.", "Coordinates of k are in the reciprocal axes of the conventional cell.", "The remaining notes are on the crystal's structure and ground state.", "The measured crystal that matches it was made under high pressure, and may be only metastable at normal pressure.", "Where empty 5f levels set the gap, that in r²SCAN can be far narrower than a hybrid functional's, and we haven't tested it against measurement.", "With spin–orbit coupling a gap in r²SCAN is usually too narrow, so it needn't be nearer the real one than the gap without."], "caution": "The crystal's structure or ground state is in some doubt; see the notes after the results.", "structure": {"cell": {"a": 7.936, "b": 10.218, "c": 11.135, "beta": 129.89}, "sites": [["K", "4e", 0.2269, 0.1727, 0.4863], ["K", "4e", 0.2582, 0.0213, 0.2179], ["U", "4e", 0.2273, 0.7272, 0.9938], ["Te", "4e", 0.3176, 0.014, 0.8222], ["O", "4e", 0.0551, 0.6812, 0.5228], ["O", "4e", 0.0685, 0.124, 0.7062], ["O", "4e", 0.1475, 0.618, 0.3223], ["O", "4e", 0.2836, 0.5656, 0.1538], ["O", "4e", 0.4022, 0.632, 0.9704], ["O", "4e", 0.4078, 0.0858, 0.0226], ["O", "4e", 0.4896, 0.148, 0.8225]], "relaxed_in": "r²SCAN", "starting_structure": "a measured one from the Crystallography Open Database"}, "values": {"r²SCAN_gap_without_the_coupling_eV": 2.3, "r²SCAN_gap_with_the_coupling_eV": 2.09, "valence_top_at": "near k = (0, 0.17, 0)", "conduction_bottom_at": "zone-boundary point k = (0.5, 0, 0)", "valence_spin_splitting_meV": 0, "valence_spin_splitting_coefficient_α_eV_Å": 0, "conduction_spin_splitting_meV": 0, "conduction_spin_splitting_coefficient_α_eV_Å": 0}, "ground_state": {"method": "r²SCAN", "program": "dft", "energy_above_hull_meV_per_atom": 0, "magnetic_order": "none"}, "notes_on_the_results": {"notes": ["Without the coupling, neither edge is a threefold level that lies clear of the other bands, so no split-off energy is given.", "The remaining notes are on the crystal's structure and ground state.", "The ground state's band edges weren't searched for again with spin–orbit coupling, so its gap with that may be too wide."]}, "run_times": {"this_property": ["r²SCAN+SOC single point with band energies (44 atoms, 16 k-points, with a search for the band edges over many further k-points): 48 s on 16 vCPUs (AMD EPYC)."]}}